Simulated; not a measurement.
{"formula": "Sc3PdPt2Ga3", "space_group": "P-62m", "property": "orbital make-up of the electronic states", "method": {"name": "r²SCAN, with Löwdin's projections of the states", "program": "our DFT code", "known_error": "In our tests on 61 crystals, our DFT code and VASP agreed within 0.05 eV on a centre and 1 point on a share nine times in ten, but another choice of orbitals often changes a share by 10 to 60% of itself, and typically moves a centre by 0.1 eV, or by 0.3 for an early metal's d and 0.7 for a metal's p."}, "notes": ["Our DFT code projects the states on free atoms' orbitals, made orthogonal by Löwdin's method, and our own script averages over energy, so counts and shares are approximate.", "A shell's centre is the mean energy of the middle 80% of its filled states, over all its element's atoms, and its marks are the means around their 10% and 90% points. Its count includes its share of the bonds, so a formally empty shell has one too.", "Energies are from the Fermi level, and states are counted down to −12 eV, or −17 for Sc 3d, Ga 4s and Ga 4p. A shell may have gaps between its marks, so its centre is a mean and needn't be a level. Weight in a distant band can pull a mark far out, and the centre too.", "Densities of states are of both spins, and are converged to about 5%, except beside narrow peaks and in dips. Those at the Fermi level are averaged over about 0.1 eV, so beside a steep edge they take in its tail.", "The rest of the states lies in shells that aren't named, such as most elements' outer s, or in no orbital, as between the atoms. Most metals' empty p shells aren't projected on, so their neighbours' counts and shares take in part of that weight.", "The d shell of Sc is wide enough to take in part of the neighbours' states, so its weight in the filled states and at the Fermi level can be too high.", "These states are calculated without spin–orbit coupling, which would split Pt 5d."], "structure": {"cell": {"a": 7.275, "c": 3.37}, "sites": [["Sc", "3f", 0.3987, 0, 0], ["Pd", "1a", 0, 0, 0], ["Pt", "2d", "1/3", "2/3", 0.5], ["Ga", "3g", 0.7276, 0, 0.5]], "relaxed_in": "r²SCAN", "starting_structure": "a calculated one from the Open Quantum Materials Database"}, "values": {"filled_shells": {"Sc 3d": {"electrons_per_atom": 1.8, "centre_eV": -2.41, "lower_mark_eV": -5.7, "upper_mark_eV": -0.2}, "Pd 4d": {"electrons_per_atom": 9.2, "centre_eV": -3.69, "lower_mark_eV": -5.1, "upper_mark_eV": -2.2}, "Pt 5d": {"electrons_per_atom": 8.9, "centre_eV": -3.77, "lower_mark_eV": -4.8, "upper_mark_eV": -2.4}, "Ga 4s": {"electrons_per_atom": 1.2, "centre_eV": -6.64, "lower_mark_eV": -8.6, "upper_mark_eV": -2.0}, "Ga 4p": {"electrons_per_atom": 2.4, "centre_eV": -2.81, "lower_mark_eV": -6.1, "upper_mark_eV": -0.3}}, "states_at_the_fermi_level_per_eV_per_atom": 0.58, "mean_states_per_eV_per_atom_in_ranges_from_the_fermi_level": {"−1.5 to 0 eV": 0.55, "−0.3 to 0 eV": 0.65, "0 to 0.3 eV": 0.43, "0 to 1.5 eV": 0.37}, "shares_at_the_fermi_level_percent": {"Sc 3d": 44, "Ga 4p": 34, "Pt 5d": 6, "Pd 4d": 4, "Ga 4s": 1, "the rest": 11}, "states_at_the_fermi_level_per_eV_per_atom_of_its_element": {"Sc 3d": 0.77, "Pd 4d": 0.2, "Pt 5d": 0.17, "Ga 4s": 0.024, "Ga 4p": 0.59}}, "ground_state": {"method": "r²SCAN", "program": "our DFT code", "energy_above_hull_meV_per_atom": 0, "magnetic_order": "none"}, "notes_on_the_results": {"notes": ["Within 1.5 eV of the Fermi level the density of states, per eV and atom and averaged over about 0.1 eV, is highest (0.74) at −0.10 eV. It stays above half of that from −1.58 to +0.33 eV, which reaches beyond those 1.5 eV. Within 1.5 eV of the Fermi level it is lowest (0.19) at +0.75 eV."]}, "run_times": {"this_property": ["Our DFT code, r²SCAN single point with density of states (9 atoms, 396 k-points, 2,299-point k-mesh for the density of states): 23 s on 16 vCPUs (AMD EPYC)."]}}